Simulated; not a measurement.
{"formula": "V3Sn", "space_group": "Cmcm", "property": "orbital make-up of the electronic states", "method": {"name": "r²SCAN, with Löwdin's projections of the states", "program": "our DFT code", "known_error": "In our tests on 61 crystals, our DFT code and VASP agreed within 0.05 eV on a centre and 1 point on a share nine times in ten, but another choice of orbitals often changes a share by 10 to 60% of itself, and typically moves a centre by 0.1 eV, or by 0.3 for an early metal's d and 0.7 for a metal's p."}, "notes": ["Our DFT code projects the states on free atoms' orbitals, made orthogonal by Löwdin's method, and our own script averages over energy, so counts and shares are approximate.", "A shell's centre is the mean energy of the middle 80% of its filled states, over all its element's atoms, and its marks are the means around their 10% and 90% points. Its count includes its share of the bonds, so a formally empty shell has one too.", "Energies are from the Fermi level, and states are counted down to −17 eV. A shell may have gaps between its marks, so its centre is a mean and needn't be a level. Weight in a distant band can pull a mark far out, and the centre too.", "Densities of states are of both spins, and are converged to about 5%, except beside narrow peaks and in dips. Those at the Fermi level are averaged over about 0.1 eV, so beside a steep edge they take in its tail.", "The rest of the states lies in shells that aren't named, such as most elements' outer s, or in no orbital, as between the atoms. Most metals' empty p shells aren't projected on, so their neighbours' counts and shares take in part of that weight.", "These states are calculated without spin–orbit coupling, which would split Sn 5p.", "The remaining notes are on the crystal's structure and ground state.", "A real form can lie above another if it is made at high pressure or temperature. DFT can also misrank two forms, as r²SCAN puts rutile above anatase, and hcp Co above bcc.", "r²SCAN can give a metal moments that are too large, or that the real one lacks, and can choose the wrong order."], "caution": "The crystal's structure or ground state is in some doubt; see the notes after the results.", "values": {"filled_shells": {"V 3d": {"electrons_per_atom": 4.0, "centre_eV": -1.59, "lower_mark_eV": -3.4, "upper_mark_eV": -0.4}, "Sn 5s": {"electrons_per_atom": 1.4, "centre_eV": -8.43, "lower_mark_eV": -9.7, "upper_mark_eV": -5.3}, "Sn 5p": {"electrons_per_atom": 3.3, "centre_eV": -3.35, "lower_mark_eV": -5.3, "upper_mark_eV": -1.3}}, "states_at_the_fermi_level_per_eV_per_atom": 0.77, "mean_states_per_eV_per_atom_in_ranges_from_the_fermi_level": {"−1.5 to 0 eV": 1.15, "−0.3 to 0 eV": 0.79, "0 to 0.3 eV": 0.67, "0 to 1.5 eV": 0.89}, "shares_at_the_fermi_level_percent": {"V 3d": 90, "Sn 5p": 5, "the rest": 5}, "states_at_the_fermi_level_per_eV_per_atom_of_its_element": {"V 3d": 0.92, "Sn 5s": 0.006, "Sn 5p": 0.15}}, "structure": {"cell": {"a": 5.894, "b": 9.433, "c": 4.455}, "sites": [["V", "4c", 0, 0.128, 0.25], ["V", "8g", 0.2377, 0.9139, 0.25], ["Sn", "4c", 0, 0.6633, 0.25]], "relaxed_in": "r²SCAN", "starting_structure": "a measured one from the Crystallography Open Database"}, "ground_state": {"method": "r²SCAN", "program": "our DFT code", "energy_above_hull_meV_per_atom": 33, "magnetic_order": "antiferromagnetic"}, "notes_on_the_results": {"notes": ["Within 1.5 eV of the Fermi level the density of states, per eV and atom and averaged over about 0.1 eV, is highest (1.83) at the upper end of that range. Within 1.5 eV of the Fermi level it is lowest (0.59) at +0.50 eV.", "The remaining notes are on the crystal's structure and ground state.", "The crystal's relaxation began in space group P6_3/mmc with 8 atoms in the primitive cell, and didn't keep that symmetry.", "The crystal lies 33 meV per atom above another structure of this formula, a measured one (COD 1540204) in space group Pm-3n.", "Against the structure on which the magnetic orders were first compared, the lowest one's relaxation strains the crystal by up to 5.0% and shifts atoms by up to 0.22 Å."]}, "run_times": {"this_property": ["Our DFT code, r²SCAN single point with density of states (8 atoms, 392 k-points, 2,535-point k-mesh for the density of states, spin-polarised): 92 s on 16 vCPUs (AMD EPYC)."]}}